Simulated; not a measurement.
{"formula": "Au4BrCl3", "space_group": "Cmm2", "property": "refractive index and optical absorption", "method": {"name": "r²SCAN+rVV10 by independent particles, moved to HSE06's gap, without excitons, local fields, phonons or spin–orbit coupling", "program": "dft", "known_error": "In our tests on 54 crystals with direct gaps over 1.2 eV, it missed the refractive index measured below the gap by 3% on average, while Abbe numbers were about a quarter too high, and absorption near the edge was often only half the measured."}, "notes": ["Local fields would lower the index and the absorption most for light polarised perpendicular to its layers. In our tests on four layered semiconductors, that index less the one within the layers was 0.2 to 0.6 too high, so a large birefringence may be half the real one, and a small one many times too small or of the wrong sign. If p, d or f levels of Au form a band edge, spin–orbit coupling mixes them, which can brighten a weak or forbidden transition, though not one that parity forbids, and can shrink the spread between polarisations.", "The onsets share the error of HSE06's gap. In our tests on 150 semiconductors to which it gave 1 to 4 eV, HSE06 missed the measured gap by 0.3 eV on average, and was up to about 1 eV too narrow in ionic ones.", "The remaining notes are on the crystal's structure and ground state.", "In our tests on compounds of Rh, Ir, Pd, Pt or Au with oxygen or a halogen, the gap in r²SCAN+rVV10 was typically 30 to 50% narrower than HSE06's, which may itself be too wide."], "structure": {"cell": {"a": 5.967, "b": 5.934, "c": 11.3}, "sites": [["Au", "4d", 0.2504, 0, 0], ["Au", "4e", 0, 0.2505, 0.5149], ["Br", "2a", 0, 0, 0.3419], ["Cl", "2a", 0, 0, 0.8414], ["Cl", "2b", 0, 0.5, 0.1594], ["Cl", "2b", 0, 0.5, 0.6765]], "relaxed_in": "r²SCAN+rVV10", "starting_structure": "a calculated one from the Open Quantum Materials Database"}, "values": {"refractive_index_at_long_wavelengths": 2.33, "electronic_permittivity": 5.42, "refractive_index_at_589_nm": 2.46, "refractive_index_at_589_nm_by_polarisation": {"along a": 2.52, "along b": 2.53, "along c": 2.32}, "birefringence_at_long_wavelengths": 0.15, "birefringence_at_589_nm": 0.216, "abbe_number": 13, "onset_of_direct_absorption_at_1_per_μm_eV": 3.17, "onset_above_band_gap_eV": 0.4, "onset_of_direct_absorption_at_10_per_μm_eV": 3.77, "direct_absorption_at_589_nm_per_μm": 0, "efficiency_of_an_ideal_solar_cell_0.5_μm_thick_by_direct_absorption_percent": 3.9}, "ground_state": {"method": "r²SCAN+rVV10", "program": "dft", "energy_above_hull_meV_per_atom": 17, "magnetic_order": "none"}, "notes_on_the_results": {"notes": ["Every transition is moved up by 0.80 eV, which makes the least direct gap 2.76 eV, as in HSE06. That is also its band gap.", "The transition across r²SCAN+rVV10's least direct gap, at Γ, is forbidden or nearly so: its Kane energy 2|p|²/m is under 0.01 eV. The first transition at that point whose mean Kane energy is 1 eV or more lies 1.56 eV higher.", "Direct absorption that is under 1 per μm, but can still matter in a thick piece, begins at the least direct gap of 2.76 eV.", "Some polarisation reaches 1 per μm at 3.05 eV, and at 3.30 eV all of them do, a spread of 0.25 eV. By axis, it is first reached at 3.05 eV along a, 3.11 eV along b and 3.30 eV along c.", "Up to 10 eV, the mean ε₂, smoothed by 0.1 eV, has peaks of 6.9 at 4.7 eV, 8.0 at 5.8 eV and 6.5 at 7.9 eV.", "Sunlight (AM1.5G) offers 3.4 mA/cm² above the band gap of 2.76 eV, of which a film 500 nm thick on a mirror, with no reflection at its front, absorbs 1.7. With only the radiative loss of a perfect absorber with that gap, a film's efficiency would be 3.9%."]}, "run_times": {"this_property": ["HSE06 single point with band energies (8 atoms, 50 k-points, bands at 6 k-points): 24 s on 16 vCPUs (Intel Xeon).", "r²SCAN+rVV10 single point with independent-particle optics (8 atoms, 100 k-points, 50-point k-mesh for the optics, 89 bands, k·p interpolation between the k-points): 54 s on 4 vCPUs (Intel Xeon).", "r²SCAN+rVV10 single point with independent-particle optics (8 atoms, 100 k-points, 1 k-point for the optics, 15 empty bands): 35 s on 4 vCPUs (Intel Xeon).", "Together these used 12 vCPU-minutes."]}}